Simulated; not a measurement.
{"what": "Modifying a surface, as before an etch: added HCl, on β-Si₃N₄(0001) with 6.0 OH and 6.0 NH per nm²", "coverage": "8 HCl molecules in the cell, which is 5.3 per nm², or 8/3 for each (1×1) cell of the unreconstructed face", "series": "The coverage changes, through 1, 2, 4, 6 and 8 in the cell.", "method": "Plane-wave PAW DFT in our DFT code, with a smooth cutoff centred on 570 eV, a Γ-centred 2×2 mesh, a dipole correction, and Gaussian smearing of 0.02 eV, extrapolated to zero. Slabs and gases were relaxed in r²SCAN+rVV10. RPBE, rev-vdW-DF2 and HSE06 are single points on the r²SCAN+rVV10 structures and lattice, and of those only rev-vdW-DF2 has dispersion. The cell keeps the untreated lattice, so a modified layer can be strained. Energies have no zero-point, thermal or spin–orbit terms, and none is a barrier. Each slab's energy had a search for lower electronic states, spin-polarised ones included (a lighter one in HSE06). Each gas is the lowest of a few shapes, in each functional's own lowest spin, which needn't be the measured ground state.", "starting_surface": "H₃₆N₆₀O₉Si₄₅, over 149.9 Å². The slab was cut from the bulk crystal, with five atomic planes. Its lowest layers are held at the bulk's places, and their cut bonds are capped with H. Its top was annealed with the learned potential PET-MAD-S 1.6, and r²SCAN+rVV10 then chose among several forms. The crystal's own narrow channels run straight through the slab, to its held back. Its lowest empty level lies at its back.", "search": "Basin hopping with short anneals, on the learned potentials PET-MAD-XS and PET-MAD-S (1.6), which have no spin, tried 10,546 structures, with the added atoms on the surface, in its bonds and beneath it. From the lowest, 400 more were tried on another learned potential. The lowest structures at a neighbouring coverage (after a further search) and with other added elements were also tried here, first on a learned potential. The structure shown was missed by this coverage's own search, and found by a further search from a neighbouring coverage's lowest. The surface's own atoms could move, but none was added or lost. A structure didn't count if a molecule had come off (but for a hydride that hydrogen bonds hold), if two like added atoms had bonded, if one lay among the held atoms, or if it stood over 6 Å above the starting top. DFT calculated 24 of them and relaxed 20, with PET-MAD-S choosing the optimiser's steps. The lowest in this cell needn't be the real surface's form, nor one that it can reach.", "known_errors": "This surface's values haven't been checked against measurements. On elemental metals, r²SCAN+rVV10 overbound 14 measured adatoms by a mean 12% of their bonds (0.41 eV), and RPBE erred by 5%. Against nine measured enthalpies of reactions among main-group gases, the bare electronic energies were off by a mean 2% (0.16 eV) in r²SCAN+rVV10, 8% in RPBE, 5% in rev-vdW-DF2 and 2% in HSE06. Against four of tungsten's fluorides, which also lack spin–orbit coupling, r²SCAN+rVV10 overbound by a mean 7% (0.9 eV). Removal energies haven't been checked against measurements, and aren't etch rates. They can jump by several eV between coverages, with how well the hole heals. Of about 1,600 whose remaining atoms another calculation also reached, a fifth were over 10% lower with the rest in its lowest known form. RPBE's removal energies can be far below the others'. In one test each on Si, TiN and HfO₂, relaxing the slabs in RPBE at its own volume raised them by 1, 5 and 19% (up to 0.65 eV), which closed under a fifth of that difference. A second search, twice as hard and from another seed, ended over 0.05 eV a cell above or below the first in 3 of 78 plain overlayers, and in 33 of 76 rebuilt layers. Those 33 differed by a median 3% of the mean reaction energy (0.04 eV), and four by over 10%. On the same structures and one k-point, VASP differed from our DFT code by a mean 0.7% in both 173 reaction energies (0.01 eV) and 100 removal energies (0.03 eV). Lower structures can still have been missed. A rebuilt layer's shift of levels depends on the structure that its search ended in, which all the methods share. In 76 such layers a second search moved it by a mean 22% (0.24 eV) in r²SCAN+rVV10, and by up to 2 eV, with a change of sign. It moved 78 plain overlayers' shifts by a mean 4%, and seven of those by 0.05 to 0.5 eV.", "lowest_structure_in_r²SCAN+rVV10": "Back bonds broken in the cell: 4 (2 of them to the starting surface's bridging OH, NHₓ or F). Added atoms that lie beneath a neighbour, other than H on N, O or a halogen: 0. Atoms other than H, N, O, S and halogens that lie over 1.2 Å from the starting places that they best match: 1 Si (up to 4.4 Å; 1 lifted by over 1.5 Å, and at most 2.8). Still whole: 2 of the 8 HCl. New bonds to the starting surface's terminal groups aren't counted, though those can take part. Formed, and still on the surface: 1 NH₄⁺.", "reaction_energies_eV (negative is downhill)": [{"reaction": "HCl(g) → HCl(surface, split or whole)", "methods_on_its_sign": "they agree"}], "taking_off_an_atom": {"about": "The energy to take one atom of the surface into the gas, alone or with ligands from within 5 Å. PET-MAD-S ranked up to 12 unlike atoms that have enough within that reach, mostly with only their own and the nearest others, and DFT relaxed what the easiest of those left behind. That had no further search, so each value is an upper bound on its reaction's energy in this cell. A lone atom was taken from a modified site. Bonds and moves are net changes, since a like atom can drop into the hole. Only these products were tried.", "from_this_surface": [{"leaves_as": "SiCl₄(g)", "its_unpaired_electrons_in_r²SCAN+rVV10": 0, "energy_eV": {"RPBE": 2.88, "rev-vdW-DF2": 4.38, "HSE06": 4.13}, "methods_on_the_sign": "they agree", "bonds_cut": {"Si–O": 2, "Cl–H": 1, "Si–Cl": 1}, "net_bonds_gained_by_the_rest": {"Si–O": 1, "Cl–H": 1}, "its_ligands": "It had 2 of its 4 ligands, and took 2 from other atoms.", "atoms_tried": 1, "largest_move_of_the_rest_Å": 2.51, "with_the_rest_in_its_lowest_known_form": {"about": "Another calculation reached a lower structure of the remaining atoms, by taking SiCl₄ off the surface with added HCl (8 in the cell), in another structure of that surface. Getting there from this one may take several hops, which weren't calculated.", "energy_eV": {"r²SCAN+rVV10": 2.68, "RPBE": 1.11, "rev-vdW-DF2": 2.51, "HSE06": 1.91}}}, {"leaves_as": "NH₃(g)", "its_unpaired_electrons_in_r²SCAN+rVV10": 0, "energy_eV": {"r²SCAN+rVV10": 2.0, "RPBE": 1.7, "rev-vdW-DF2": 1.92, "HSE06": 1.94}, "methods_on_the_sign": "they agree", "bonds_cut": {"N–H": 1}, "net_bonds_gained_by_the_rest": {"Cl–H": 1}, "its_ligands": "It had 3 of its 3 ligands already.", "atoms_tried": 10, "largest_move_of_the_rest_Å": 3.44}]}, "the_modified_layer": {"about": "All in r²SCAN+rVV10, as means over each group. For the surface's own atoms, two numbers are the values before and after the modification. Bonds are judged by distance. A back bond joins two of the starting surface's atoms, other than H and terminal groups, and counts as broken once it's 25% longer or another atom has gone into it. ICOHP (more negative for a stronger covalent bond, and not a bond energy) and the bond order ICOBI come from our DFT code's own, still provisional projection, and compare only between bonds of the same elements. Bader's charges are left out where their basins are in doubt. Löwdin's depend on the projection, and show only trends. The starting surface already has atoms like the added ones, so which count as added, here and in the structure, goes only by matching their places, and differs from the net change. That also counts any contact that has only slipped across our limit for a bond, with hardly a move.", "added_atoms": [{"atoms": "3 Cl, held by hydrogen bonds alone", "Bader_charge_e": -0.72, "Löwdin_charge_e": -0.54}, {"atoms": "3 Cl, bonded to 1 Si", "height_over_those_Å": 1.26, "Bader_charge_e": -0.78, "Löwdin_charge_e": -0.21, "Cl–Si": {"length_Å": 2.032, "ICOHP_eV": -7.89, "ICOBI": 0.88}}, {"atoms": "2 Cl, bonded to 1 H", "height_over_those_Å": 0.77, "Bader_charge_e": -0.41, "Löwdin_charge_e": -0.24, "Cl–H": {"length_Å": 1.326, "ICOHP_eV": -7.24, "ICOBI": 0.8}}, {"atoms": "6 H, bonded to 1 N", "height_over_those_Å": 0.51, "Bader_charge_e": 0.47, "Löwdin_charge_e": 0.35, "H–N": {"length_Å": 1.031, "ICOHP_eV": -8.5, "ICOBI": 0.79}}, {"atoms": "2 H, bonded to 1 Cl", "height_over_those_Å": -0.77, "Bader_charge_e": 0.37, "Löwdin_charge_e": 0.24, "H–Cl": {"length_Å": 1.326, "ICOHP_eV": -7.24, "ICOBI": 0.8}}], "net_change_in_the_count_of_H_atoms, by_their_bonds_to_atoms_other_than_H": {"H on Cl": 2, "H on N": 7, "H on O": -1}, "lowest_and_highest_added_atom_over_the_starting_top_Å": [-1.05, 4.3], "mean_distance_to_the_nearest_like_added_atom_Å": {"H": 2.7, "Cl": 3.39}, "the_surface's_atoms": [{"atoms": "3 N, bonded to 1 H of the added atoms", "rise_Å": 0.08, "Bader_charge_e": [-2.27, -1.97], "change_of_Löwdin_charge_e": 0.13, "back_bonds_an_atom": {"before": 2.7, "kept": 2.3, "broken": 0.3}, "kept_back_bonds": {"to": "Si", "length_Å": [1.717, 1.786], "ICOHP_eV": [-8.28, -7.06], "ICOBI": [0.792, 0.671]}}, {"atoms": "1 lifted N, bonded to 3 H of the added atoms", "rise_Å": 3.6, "Bader_charge_e": [-2.01, -1.13], "change_of_Löwdin_charge_e": 0.43, "back_bonds_an_atom": {"before": 2.0, "kept": 0.0, "broken": 2.0}}, {"atoms": "1 Si, bonded to 1 Cl of the added atoms", "rise_Å": -0.03, "Bader_charge_e": [3.22, 3.18], "change_of_Löwdin_charge_e": -0.09, "back_bonds_an_atom": {"before": 4.0, "kept": 3.0, "broken": 1.0}, "kept_back_bonds": {"to": "N", "length_Å": [1.735, 1.721], "ICOHP_eV": [-8.11, -8.16], "ICOBI": [0.784, 0.805]}}, {"atoms": "1 lifted Si, bonded to 2 Cl of the added atoms", "rise_Å": 2.79, "Bader_charge_e": [3.25, 3.21], "change_of_Löwdin_charge_e": -0.11, "back_bonds_an_atom": {"before": 3.0, "kept": 0.0, "broken": 3.0}}], "broken_back_bonds_in_the_cell": 4, "held_by_hydrogen_bonds_alone": {"NH₄⁺": 1, "Cl⁻": 3, "HCl": 2}}, "levels_eV": {"about": "The edges are the highest filled and lowest empty levels on the mesh, from the vacuum over the top face. The whole slab's are often states of its untreated back, so the upper half's take only levels with a third or more of their weight above about the starting slab's middle, and can jump by 1 eV or more as a level crosses that share. They are a thin slab's, which may be surface states, and aren't the bulk's ionisation energy or electron affinity.", "edges": {"r²SCAN+rVV10": {"before": {"whole_slab": [-6.61, -1.92], "upper_half": [-6.83, -1.44]}, "after": {"whole_slab": [-7.13, -2.48], "upper_half": [-7.13, -1.78]}}, "HSE06": {"before": {"whole_slab": [-7.24, -2.17], "upper_half": [-7.47, -1.27]}, "after": {"whole_slab": [-7.79, -2.74], "upper_half": [-7.79, -1.59]}}}, "rise_of_the_vacuum_level_over_the_held_atoms'_potential": {"RPBE": 0.59, "rev-vdW-DF2": 0.5, "HSE06": 0.57}}, "other_structures": {"others_that_r²SCAN+rVV10_relaxed_to_within_0.01_to_0.2_eV_a_cell": 2, "some_with_other_sites_or_bonds (which needn't be the next lowest)": [{"r²SCAN+rVV10_energy_above_this_one_eV_a_cell": 0.83, "added_atoms": "4 Cl bonded to 1 H; 4 H bonded to 1 Cl; 4 H bonded to 1 N; 2 Cl bonded to 1 Si; 2 Cl held by hydrogen bonds alone. Broken bonds of the surface's own: 3."}, {"r²SCAN+rVV10_energy_above_this_one_eV_a_cell": 0.9, "added_atoms": "5 Cl bonded to 1 H; 4 H bonded to 1 N; 3 H bonded to 1 Cl; 2 Cl bonded to 1 Si; 1 Cl held by hydrogen bonds alone; 1 H bonded to 2 Cl. Broken bonds of the surface's own: 3."}, {"r²SCAN+rVV10_energy_above_this_one_eV_a_cell": 1.84, "added_atoms": "5 Cl bonded to 1 H; 5 H bonded to 1 Cl; 3 Cl held by hydrogen bonds alone; 3 H bonded to 1 N. Broken bonds of the surface's own: 0."}]}, "structure": {"about": "Relaxed in r²SCAN+rVV10, in Cartesian Å, and without its 81 deepest atoms.", "cell": [[13.158, 0.0, 0.0], [-6.579, 11.395, 0.0], [0.0, 0.0, 28.0]], "added": ["Cl -0.22 5.54 14.62", "Cl 4.56 5.68 13.75", "H -0.16 6.45 13.66", "H 1.32 4.22 13.41", "H 5.47 4.90 13.18", "Cl 3.85 10.89 12.96", "Cl -1.27 2.49 12.70", "H 2.76 4.66 12.70", "H 2.11 3.15 12.34", "Cl 6.78 3.76 12.07", "Cl 0.04 7.67 12.03", "Cl 2.54 1.31 11.23", "H -4.38 7.62 10.29", "H 2.04 3.13 9.85", "H 5.39 2.28 9.64", "Cl -0.16 2.31 9.27"], "others": ["N 1.88 4.13 12.56", "Si 11.58 0.69 11.80", "H 1.33 4.53 11.78", "O 6.41 11.31 11.58", "H 0.68 0.42 11.49", "H 6.85 1.98 11.02", "H 8.10 4.75 10.94", "H -1.52 8.40 10.94", "H 1.54 8.59 10.93", "H 6.59 9.74 10.86", "H 5.31 4.52 10.85", "H 0.08 6.04 10.82", "O 10.80 0.96 10.42", "O 0.28 5.17 10.41", "O 4.49 4.82 10.40", "O 6.82 8.91 10.38", "O -2.29 8.66 10.38", "O 8.70 5.27 10.35", "O 2.17 9.01 10.31", "O 6.70 1.36 10.27", "H -4.05 10.72 9.81", "H -0.60 10.27 9.80", "H 9.23 2.98 9.78", "H -2.07 5.70 9.78", "H 2.58 6.88 9.77", "H 5.99 6.56 9.77", "H 4.40 9.47 9.74", "H 3.86 1.85 9.55", "N -4.38 7.62 9.25", "N 2.27 3.89 9.21", "Si 3.93 4.12 9.06", "N 2.17 11.39 9.05", "Si 1.16 5.18 9.04", "Si -2.58 7.84 9.03", "N 4.56 2.41 9.02", "Si 10.44 0.20 9.02", "Si 1.56 9.79 9.02", "Si 7.66 9.05 9.02", "Si 8.11 5.94 9.01", "Si 7.73 1.35 9.01", "N -0.14 9.93 8.96", "N -1.98 6.27 8.94", "N 8.72 2.74 8.94", "N 4.59 10.07 8.94", "N -4.47 10.38 8.94", "N 6.44 6.20 8.93", "N 2.14 6.55 8.91", "H 1.88 1.81 8.31", "N -2.17 11.36 7.66", "N 4.39 7.60 7.64", "N 10.96 3.81 7.63", "Si -1.13 9.98 7.58", "Si 9.24 3.60 7.57", "Si -1.48 5.38 7.57", "Si 5.07 9.19 7.56", "Si 5.42 6.22 7.56", "N 0.23 5.16 7.56", "N 4.43 4.80 7.56", "N 10.96 1.01 7.56", "Si 2.66 7.42 7.55", "N 6.77 1.43 7.55", "N -2.20 8.61 7.55", "Si -3.89 11.17 7.54", "N 8.56 5.20 7.54", "N 6.80 8.98 7.54", "Si -1.22 2.41 7.53", "N 1.99 9.00 7.53", "Si 5.06 1.54 7.51", "N 2.09 1.35 7.43"]}, "second_code": {"method": "r²SCAN+rVV10 single points on the same structures, in our DFT code and in VASP (600 eV), in eV. Both use one k-point, so they compare the codes and aren't converged values.", "HCl(g) → HCl(surface, split or whole)": {"our DFT code": -0.75, "VASP": -0.74}, "taking off SiCl₄(g)": {"VASP": 4.93}}, "run_times": ["r²SCAN+rVV10 relaxation of the starting surface in our DFT code, with other functionals' single points (150 atoms): 835 s on 16 vCPUs (AMD EPYC).", "r²SCAN+rVV10 relaxations of a gas in our DFT code, with other functionals' single points, 3 runs (2 to 5 atoms): 56 to 291 s each on 8 vCPUs (AMD EPYC).", "relaxations with the treatment undone, on the learned potential PET-MAD-S (1.6): 61 s on 16 vCPUs (AMD EPYC 9755).", "HSE06 single points in our DFT code, from r²SCAN+rVV10's states, 2 runs (150 to 166 atoms): 35 to 90 s each on one H100.", "basin hopping on the learned potentials PET-MAD-XS and PET-MAD-S (1.6), 3 runs (166 atoms): 6,549 to 11,143 s each on 16 vCPUs (AMD EPYC, Intel Xeon).", "relaxations with a learned potential, and not DFT, 3 runs (166 atoms): 5 to 56 s each on one shared H100.", "r²SCAN+rVV10 relaxations of a coverage's candidates in our DFT code, with other functionals' single points, 2 runs (166 atoms): 1,442 to 8,574 s each on 16 vCPUs (Intel Xeon, Intel Xeon 6975P-C).", "r²SCAN+rVV10 relaxations of the surfaces that products leave behind, in our DFT code, with other functionals' single points (162 atoms): 2,505 s on 16 vCPUs (AMD EPYC 9755).", "single point with r²SCAN+rVV10 in our DFT code, 3 runs (150 to 166 atoms): 92 to 160 s each on 16 vCPUs (AMD EPYC, AMD EPYC 9755, Intel Xeon)."]}